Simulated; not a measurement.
{"formula": "La3Cr2N6", "space_group": "I4/mmm", "property": "surface energy and work function", "of": {"face": "(0 0 1)", "termination": "N, with La at 0.27 Å beneath it as cut"}, "method": {"name": "r²SCAN on a slab", "program": "dft", "known_error": "In our r²SCAN tests on four faces of Fe and Ni, work functions were 0.25 to 1.0 eV too low, and Fe's mean surface energy matched measurement; other magnets' are untested."}, "notes": ["The slab was started in the crystal's magnetic order, and no other was tried at the face.", "The surface stress is rough: in our test on one face of a metal, it went from 0.8 to 1.9 N/m with the mesh and the thickness.", "The moments are sizes, for each element's outermost atoms, however deep those lie. Each is within a sphere whose radius is about 0.4 of its atom's shortest bond, so a change in that bond at the face changes the value by that alone.", "The cut breaks 27.0 La–La (3.90 Å) and 13.5 La–N (2.53 Å) bonds per nm², for the two new faces together.", "The slab is bare and stoichiometric. A learned potential (PET-OMat) chose its cut and starting positions, from which r²SCAN relaxed it. A reconstruction may have been missed, and no other thickness was tried.", "The remaining notes are on the crystal's structure and ground state.", "r²SCAN can give a metal moments that are too large, or that the real one lacks, and can choose the wrong order."], "structure": {"cell": {"a": 3.846, "c": 20.055}, "sites": [["La", "2a", 0, 0, 0], ["La", "4e", 0, 0, 0.1802], ["Cr", "4e", 0, 0, 0.3982], ["N", "4e", 0, 0, 0.3066], ["N", "8g", 0, 0.5, 0.0866]], "relaxed_in": "r²SCAN", "starting_structure": "a calculated one from the Materials Project", "slab": {"atoms": 22, "thickness_A": 20.1, "surface_cell": {"a": 3.85, "b": 3.85, "gamma": 90.0}}}, "values": {"surface_energy_J_per_m2": 0.85, "work_function_eV": 2.2, "tensile_surface_stress_averaged_over_directions_N_per_m": -1.4, "outer_atoms_move_out_from_slab_middle_A": {"N": -0.02}, "moment_within_spheres_of_topmost_atoms_μB": {"Cr": 1.04}, "their_moment_within_spheres_in_the_crystal_μB": {"Cr": 1.22}}, "ground_state": {"method": "r²SCAN", "program": "dft", "energy_above_hull_meV_per_atom": 111, "magnetic_order": "antiferromagnetic"}, "run_times": {"this_property": ["The learned potential PET-OMat, first guess at the structure, which DFT may not use (11 atoms): 10 s on 4 vCPUs (Intel Xeon).", "The learned potential PET-OMat, screening and relaxations of candidate slabs, 4 runs: from 23 s (at most 96 atoms, 1 face) to 4.1 min (at most 96 atoms, 12 faces) on 16 vCPUs, summing to 8.8 min.", "r²SCAN relaxation in a fixed cell, 3 runs (spin-polarised, cell with vacuum): from 44 s (22 atoms, 100 k-points, 9 steps) to 3.8 min (33 atoms, 40 k-points, 7 steps) on 16 vCPUs, summing to 7.4 min.", "r²SCAN single point, 5 runs (spin-polarised): from 48 s (22 atoms, 225 k-points, cell with vacuum) to 6.0 min (33 atoms, 90 k-points, cell with vacuum) on 16 vCPUs, summing to 14 min.", "r²SCAN single point (11 atoms, 1,575 k-points, spin-polarised): 3.1 min on 4 vCPUs (Intel Xeon 6975P-C).", "Together these used 8.2 vCPU-hours.", "These runs were for 3 cuts of its faces together."]}}